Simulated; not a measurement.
{"formula": "B2SeS2", "space_group": "I4_1md", "property": "electric field gradients and quadrupole couplings", "method": {"name": "r²SCAN", "program": "dft", "known_error": "In our tests on 74 crystals, 83 quadrupole couplings of various elements lay typically 10% from the measured ones, and within 25% four times in five, though small ones can be far off."}, "notes": ["The gradients are for atoms at rest. Vzz is the tensor's principal value of largest size. A coupling is the size of eQVzz/h, for the isotope's tabulated quadrupole moment Q (Stone, IAEA, INDC(NDS)-0833, 2021).", "The remaining notes are on the crystal's structure and ground state.", "The gap in r²SCAN is typically 20 to 30% too narrow, by our tests."], "caution": "Some of these results are doubtful; see the notes after them.", "structure": {"cell": {"a": 6.008, "c": 8.811}, "sites": [["B", "8b", 0, 0.2235, 0], ["Se", "4a", 0, 0, 0.6168], ["S", "8b", 0, 0.2641, 0.2163]], "relaxed_in": "r²SCAN", "starting_structure": "a calculated one from the Alexandria database"}, "values": {"sites": {"B": {"Vzz_1e21_V_per_m2": -0.44, "asymmetry": 0.87, "Vzz_axis": "towards a neighbouring Se", "isotope": "11B", "quadrupole_coupling_size_MHz": 0.431, "highest_NQR_line_MHz": 0.241}, "Se": {"Vzz_1e21_V_per_m2": -34.7, "asymmetry": 0.81}, "S": {"Vzz_1e21_V_per_m2": -12.6, "asymmetry": 0.04, "isotope": "33S", "quadrupole_coupling_size_MHz": 21.2, "highest_NQR_line_MHz": 10.6}}}, "ground_state": {"method": "r²SCAN", "program": "dft", "energy_above_hull_meV_per_atom": 59, "magnetic_order": "none"}, "notes_on_the_results": {"notes": ["By Löwdin's projections, B's p orbital along the axis of Vzz holds 0.82 electrons, and the two across it 0.75 each on average. These counts move charge from anions to cations, so they compare only between sites with like neighbours, and to about 0.03 electron. In our tests an imbalance of under 0.2 electron followed the gradient poorly.", "Where the asymmetry is near 1, Vzz's sign and axis say little."]}, "run_times": {"this_property": ["r²SCAN single point with electric field gradients (10 atoms, 6×6×6 k-mesh): 8 s on 4 vCPUs (AMD EPYC).", "r²SCAN single point (10 atoms, 6×6×6 k-mesh): 10 s on 4 vCPUs (AMD EPYC).", "Together these used 72 vCPU-seconds."]}}